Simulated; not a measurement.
{"formula": "Y5InGe2", "space_group": "I4/mcm", "property": "plasma frequency and Fermi velocity", "method": {"name": "r²SCAN", "program": "The DFT code and BoltzTraP2 26.3.1", "known_error": "In our tests on 28 metals, its plasma frequencies missed the measured ones by 13% in the median and were mostly too high, most of all in the magnets Fe and FeSn, at 1.7 and 2.6 times the measured."}, "notes": ["BoltzTraP2 interpolated the bands from 330 irreducible k-points. The sums over the Fermi surface are at 300 K, without spin–orbit coupling. The plasma frequency is Drude's, unscreened. All electrons are taken to have one mean free path λ, which isn't calculated. Correlations that make electrons heavier are left out.", "These are the figures of the magnetic order that is given, and can change much with that order."], "caution": "The crystal's structure or ground state is in some doubt; see the notes after the results.", "structure": {"cell": {"a": 7.865, "c": 13.796}, "sites": [["Y", "4c", 0, 0, 0], ["Y", "16l", 0.1587, 0.6587, 0.1398], ["In", "4a", 0, 0, 0.25], ["Ge", "8h", 0.3537, 0.8537, 0]], "relaxed_in": "r²SCAN", "starting_structure": "a calculated one from the Alexandria database"}, "values": {"plasma_frequency_eV": 1.92, "rms_fermi_velocity_1e5_m_per_s": 2.77, "resistivity_times_mean_free_path_1e-16_ohm_m2": 39.3, "lowest_plasma_frequency_eV": 1.61, "highest_plasma_frequency_eV": 2.06, "resistivity_times_mean_free_path_along_best_axis_1e-16_ohm_m2": 35.2, "resistivity_times_mean_free_path_along_worst_axis_1e-16_ohm_m2": 51.3, "spin_polarisation_of_current_percent": -26}, "ground_state": {"method": "r²SCAN", "program": "dft", "energy_above_hull_meV_per_atom": 9, "magnetic_order": "ferromagnetic", "kind_of_order_is_decided_in_this_method": false}, "notes_on_the_results": {"notes": ["The plasma frequency is 2.06 eV in the ab plane and 1.61 along c, with a root mean square of 1.92.", "The resistivity times λ is 35.2 × 10⁻¹⁶ Ω m² in the ab plane and 51.3 along c, with a harmonic mean of 39.3.", "The mean plasma frequency is 1.17 eV for the majority spin and 1.52 eV for the minority spin, which add in squares. In these sums the two spins have 0.19 and 0.30 states per eV and atom, with root-mean-square velocities of 2.70 and 2.81 × 10⁵ m/s. With one relaxation time, the current's spin polarisation is 26%, in favour of the minority spin.", "The remaining notes are on the crystal's structure and ground state.", "The magnetic order is undecided, since a rougher run with opposed spins, which are slight within the atomic spheres, ended near or below parallel spins and wasn't followed up. DFT often gives a metal weak moments that the real one lacks, so this one's may not be real."]}, "run_times": {"this_property": ["r²SCAN single point with band energies, 7 runs (16 atoms, 200 k-points, spin-polarised): from 32 s (bands at 27 k-points) to 2.1 min (bands at 320 k-points) on 16 vCPUs (AMD EPYC), summing to 9.0 min.", "BoltzTraP2, band interpolation and Boltzmann transport, 4 runs (16 atoms, 18 bands): from 4 s (27 irreducible k-points) to 6 s (330 irreducible k-points) on 4 vCPUs (AMD EPYC), summing to 18 s.", "Together these used 2.4 vCPU-hours."]}}